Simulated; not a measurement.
{"formula": "NiSbO4", "space_group": "Imma", "property": "refractive index and optical absorption", "method": {"name": "r²SCAN+U by independent particles, moved to HSE06's gap, without excitons, local fields, phonons or spin–orbit coupling", "program": "dft", "known_error": "We have no test on magnets, and in our tests on 54 other crystals with direct gaps over 1.2 eV, it missed the refractive index measured below the gap by 3% on average."}, "notes": ["The onsets share the error of HSE06's gap. In our tests on 44 magnetic insulators of 3d metals, HSE06 missed the measured gap, mostly an edge of absorption, by 0.7 eV on average, and was usually too wide.", "Coordinates of k are in the reciprocal axes of the conventional cell.", "The remaining notes are on the crystal's structure and ground state.", "In our tests on oxides, the gap in r²SCAN with a U missed measured ones by 0.5 eV on average, and was about as often too wide as too narrow.", "r²SCAN+U can choose the wrong magnetic order, or give one to a crystal that really has none."], "caution": "Some of these results are doubtful; see the notes after them.", "values": {"refractive_index_at_long_wavelengths": 2.11, "electronic_permittivity": 4.47, "refractive_index_at_589_nm": 2.27, "refractive_index_at_589_nm_by_polarisation": {"along a": 2.39, "along b": 2.29, "along c": 2.12}, "birefringence_at_long_wavelengths": 0.229, "birefringence_at_589_nm": 0.265, "abbe_number": null, "onset_of_direct_absorption_at_1_per_μm_eV": 2.66, "onset_above_band_gap_eV": 0.35, "onset_of_direct_absorption_at_10_per_μm_eV": 2.72, "direct_absorption_at_589_nm_per_μm": 0, "efficiency_of_an_ideal_solar_cell_0.5_μm_thick_by_direct_absorption_percent": 8.2}, "structure": {"cell": {"a": 5.614, "b": 6.069, "c": 8.761}, "sites": [["Ni", "4c", 0.25, 0.25, 0.25], ["Sb", "4a", 0, 0, 0], ["O", "8h", 0, 0.0415, 0.2285], ["O", "8i", 0.234, 0.25, 0.0035]], "relaxed_in": "r²SCAN+U (U = 2.4 eV on Ni)", "starting_structure": "a calculated one from the Alexandria database"}, "ground_state": {"method": "r²SCAN+U", "program": "dft", "energy_above_hull_meV_per_atom": 216, "magnetic_order": "ferromagnetic"}, "notes_on_the_results": {"notes": ["Every transition is moved up by 1.55 eV, which makes the least direct gap 2.65 eV, as in HSE06. The band gap in HSE06 is 2.31 eV, and without phonons nothing is absorbed between the two.", "The transition across r²SCAN+U's least direct gap, at a point near k = (0.5, 0.21, 0.49), is forbidden or nearly so: its Kane energy 2|p|²/m is under 0.01 eV. No transition at that point up to 3.0 eV higher has a mean Kane energy of 1 eV. But absorption is strong just above that gap, so the transition across the least direct gap doesn't describe the edge.", "The polarisations' onsets lie close together: their spread, from where one reaches 1 per μm to where all do, is 0.04 eV.", "Up to 10 eV, the mean ε₂, smoothed by 0.1 eV, has 6 peaks, of which the lowest in energy and the most prominent are 2.8 at 2.9 eV, 3.4 at 3.8 eV, 4.0 at 6.1 eV and 2.6 at 7.8 eV.", "The mean index rises by 0.2576 from 656 to 486 nm, for an Abbe number of 4.9, which doesn't count, since the crystal absorbs at or near those wavelengths.", "Sunlight (AM1.5G) offers 8.8 mA/cm² above the band gap of 2.31 eV, of which a film 500 nm thick on a mirror, with no reflection at its front, absorbs 4.4 by direct transitions. With only the radiative loss of a perfect absorber with that gap, a film's efficiency would be 8.2%. With so indirect a gap a real film also absorbs with a phonon's help, as silicon does, and could be far more efficient. That is as uncertain as the absorption near the edge.", "The shift exceeds the gap that it corrects, so the strength of the absorption near the edge is uncertain. Where that absorption is strong, the index is uncertain too, even at long wavelengths. In a magnet one shift for all transitions is crude, and those within an ion's own shell, which colour many such crystals, are missing. If p, d or f levels of Sb form a band edge, spin–orbit coupling mixes them, which can brighten a weak or forbidden transition, though not one that parity forbids.", "The remaining notes are on the crystal's structure and ground state.", "Another structure of this formula, one from Alexandria in space group I4_1md, lies 149 meV per atom below the crystal."]}, "run_times": {"this_property": ["HSE06 single point with band energies (12 atoms, 48 k-points, bands at 5 k-points, spin-polarised): 34 s on 16 vCPUs (Intel Xeon).", "r²SCAN+U single point with independent-particle optics (12 atoms, 320 k-points, 80-point k-mesh for the optics, 102 bands, k·p interpolation between the k-points, spin-polarised): 29 s on 16 vCPUs (Intel Xeon).", "r²SCAN+U single point with independent-particle optics (12 atoms, 320 k-points, 1 k-point for the optics, 26 empty bands, spin-polarised): 48 s on 16 vCPUs (Intel Xeon).", "Together these used 30 vCPU-minutes."]}}